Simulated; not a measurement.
{"formula": "ZnTi6N4", "space_group": "Cmcm", "property": "surface energy and work function", "of": {"face": "(0 1 0)", "termination": "2 Ti, with Zn at 0.60 Å beneath it as cut"}, "method": {"name": "r²SCAN on a slab", "program": "dft", "known_error": "In our r²SCAN tests, work functions were 0.2 eV too low on average and up to 0.7 (37 faces of 16 crystals), and five elements' mean surface energies within 21% of measurement; compounds' are untested."}, "notes": ["The surface stress is rough: in our test on one face of a metal, it went from 0.8 to 1.9 N/m with the mesh and the thickness.", "The cut breaks 33.0 Ti–Ti (3.00 to 3.11 Å), 16.5 Ti–N (2.19 Å) and 16.5 Zn–Ti (2.54 to 2.96 Å) bonds per nm², for the two new faces together.", "The slab is bare and stoichiometric. A learned potential (PET-OMat) chose its cut and starting positions, from which r²SCAN relaxed it. A reconstruction may have been missed, and no other thickness was tried."], "structure": {"cell": {"a": 3.057, "b": 10.205, "c": 15.853}, "sites": [["Zn", "4c", 0, 0.1619, 0.25], ["Ti", "4a", 0, 0, 0], ["Ti", "4c", 0, 0.8605, 0.25], ["Ti", "8f", 0, 0.2791, 0.0792], ["Ti", "8f", 0, 0.464, 0.6474], ["N", "8f", 0, 0.0915, 0.6211], ["N", "8f", 0, 0.3619, 0.5395]], "relaxed_in": "r²SCAN", "starting_structure": "a calculated one from the Alexandria database", "slab": {"atoms": 66, "thickness_A": 15.3, "surface_cell": {"a": 3.06, "b": 15.85, "gamma": 90.0}}}, "values": {"surface_energy_J_per_m2": 2.64, "work_function_eV": 4.03, "tensile_surface_stress_averaged_over_directions_N_per_m": 0.6, "outer_atoms_move_out_from_slab_middle_A": {"Ti": -0.22}}, "ground_state": {"method": "r²SCAN", "program": "dft", "energy_above_hull_meV_per_atom": 25, "magnetic_order": "none"}, "run_times": {"this_property": ["The learned potential PET-OMat, first guess at the structure, which DFT may not use (22 atoms): 8 s on 4 vCPUs (AMD EPYC).", "The learned potential PET-OMat, screening and relaxations of candidate slabs, 4 runs: from 46 s (at most 200 atoms, 1 face) to 2.3 min (at most 112 atoms, 13 faces) on 16 vCPUs, summing to 5.6 min.", "r²SCAN relaxation in a fixed cell (110 atoms, 18 k-points, cell with vacuum, 8 steps): 14 s on one H100 GPU.", "r²SCAN relaxation in a fixed cell (110 atoms, 18 k-points, cell with vacuum, 5 steps): 3.1 min on 16 vCPUs (AMD EPYC).", "r²SCAN single point (110 atoms, 32 k-points, cell with vacuum): 10 s on one H100 GPU.", "r²SCAN single point, 2 runs (22 atoms): 1.8 min (928 k-points) and 5.8 min (990 k-points) on 4 vCPUs.", "r²SCAN single point (110 atoms, 32 k-points, cell with vacuum): 2.9 min on 16 vCPUs (AMD EPYC).", "r²SCAN relaxation in a fixed cell, 2 runs (cell with vacuum): 2.2 min (22 atoms, 84 k-points, 7 steps) and 2.4 min (66 atoms, 36 k-points, 5 steps) on 16 vCPUs (Intel Xeon).", "r²SCAN single point, 3 runs: from 35 s (22 atoms, 936 k-points) to 2.9 min (66 atoms, 72 k-points, cell with vacuum) on 16 vCPUs, summing to 5.6 min.", "Together these used 6.3 vCPU-hours and 24 s of an H100.", "These runs were for 4 cuts of its faces together."]}}